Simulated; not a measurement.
{"formula": "Ni", "space_group": "Fm-3m", "property": "lattice thermal conductivity", "of": {"temperature_K": 600}, "method": {"name": "the phonons' Boltzmann equation with three-phonon, four-phonon and isotope scattering but none by electrons or spins, and wave-like tunnelling between branches, on forces from r²SCAN", "program": "The DFT code, phono3py 4.13 and FourPhonon 1.3, with our own scripts for the force constants", "known_error": "In our test on six metals, against the lattice's part in published calculations that have the electrons' scattering, three came within 15% and three were about 2 to 4 times too high, and four carbides and nitrides that we checked for their high values were 4 to 9 times too high."}, "notes": ["The conductivity is a mean over directions, for the perfect lattice as it is at 0 K, whether or not that survives to this temperature.", "The force constants were fitted to the forces in 66 randomly displaced supercells.", "The forces are those of its ferromagnetic order at 0 K. Heat that the spins carry is left out, and so is their scattering of phonons.", "In r²SCAN the crystal has no gap, or one of under 0.1 eV. Heat that electrons carry, which is most of a good metal's, is left out, and so is their scattering of phonons. In our test, InAs, InSb and black phosphorus, whose calculated gaps are under 0.1 eV, came within 13% of their measured conductivities. Cu, TiC and θ-TaN came within 15% of the lattice's part in published calculations that have that scattering, but W was 4 times as high. Al was about 2 to 3.5 times as high as published even without it.", "The strongest bonds set the cubic forces' share, which says little of a loosely held atom.", "The carriers' medians are weighted by the heat that each mode carries, and that of the free path needn't be the product of the other two. These medians follow whichever modes still carry the heat, so more scattering can raise them.", "Branches are counted from the lowest at each wavevector.", "The phonons' mesh has 29,791 wavevectors, and a listed mode's share of the heat is that of all its equivalent wavevectors together. The modes nearest Γ also stand for the longer waves that the mesh misses, so their shares, and those of the lowest frequencies, depend on the mesh. The four-phonon rates are sampled at random, so the lifetime and share of a mode that is scattered mostly that way can be far off.", "Tunnelling between branches is in the conductivity, and is left out of the shares of the heat and of the medians. Tunnelling isn't calculated again for any figure in grains, with one isotope or without four-phonon scattering.", "The grains' walls are taken to scatter every phonon.", "The heat capacity and the diffusivity too are the vibrations' alone.", "The supercells' electrons are smeared by 0.2 eV, which weakens any anomaly that comes from the Fermi surface.", "Wavevectors q are in the reciprocal axes of the conventional cell.", "The remaining notes are on the crystal's structure and ground state.", "r²SCAN can give a metal moments that are too large, or that the real one lacks, and can choose the wrong order."], "caution": "The crystal's structure or ground state is in some doubt; see the notes after the results.", "values": {"conductivity_W_per_m_K": 17, "isotopically_pure_conductivity_W_per_m_K": 19, "conductivity_in_100_nm_grains_W_per_m_K": 15, "lattice_thermal_diffusivity_mm2_per_s": 4.5, "isochoric_heat_capacity_MJ_per_m3_K": 3.85, "heat_carriers": {"median_free_path_nm": 8.5, "median_speed_km_per_s": 2.7, "median_lifetime_ps": 2.6, "percent_of_heat_capacity_that_carries_half_the_heat": 15}, "frequency_below_which_heat_is_carried_cm-1": {"50%": 172, "90%": 233}, "percent_of_heat_by_frequency_cm-1": {"0 to 50": 7, "50 to 100": 9, "100 to 150": 19, "150 to 200": 39, "200 to 250": 23, "250 to 300": 5}, "percent_of_heat_by_branch": {"1": 31, "2": 38, "3": 32}, "modes_that_carry_the_most_heat": [{"branch": 3, "at": "q = (2/31, 0, 0)", "equivalent_wavevectors": 6, "frequency_cm-1": 35, "speed_km_per_s": 5.7, "lifetime_ps": 78, "percent_of_heat": 1.9}, {"branch": 3, "at": "q = (1/31, 1/31, 1/31)", "equivalent_wavevectors": 8, "frequency_cm-1": 35, "speed_km_per_s": 6.6, "lifetime_ps": 20, "percent_of_heat": 1.0}, {"branch": 3, "at": "q = (3/31, 1/31, 1/31)", "equivalent_wavevectors": 24, "frequency_cm-1": 63, "speed_km_per_s": 6.2, "lifetime_ps": 8.5, "percent_of_heat": 0.8}, {"branch": 3, "at": "q = (7/31, 5/31, 3/31)", "equivalent_wavevectors": 48, "frequency_cm-1": 169, "speed_km_per_s": 5.1, "lifetime_ps": 5.0, "percent_of_heat": 0.6}, {"branch": 3, "at": "q = (2/31, 2/31, 0)", "equivalent_wavevectors": 12, "frequency_cm-1": 55, "speed_km_per_s": 6.2, "lifetime_ps": 11, "percent_of_heat": 0.5}, {"branch": 3, "at": "q = (5/31, 3/31, 1/31)", "equivalent_wavevectors": 48, "frequency_cm-1": 112, "speed_km_per_s": 5.8, "lifetime_ps": 3.1, "percent_of_heat": 0.5}, {"branch": 1, "at": "q = (3/31, 1/31, 1/31)", "equivalent_wavevectors": 24, "frequency_cm-1": 34, "speed_km_per_s": 3.7, "lifetime_ps": 14, "percent_of_heat": 0.5}, {"branch": 3, "at": "q = (6/31, 4/31, 2/31)", "equivalent_wavevectors": 48, "frequency_cm-1": 141, "speed_km_per_s": 5.5, "lifetime_ps": 2.7, "percent_of_heat": 0.4}], "heat_capacity_weighted_anharmonic_linewidth_percent_of_frequency": 1.4, "cubic_forces_at_classical_thermal_displacements_percent_of_harmonic": 23, "four_phonon_percent_of_heat_carrying_phonons_scattering": 29, "tunnelling_percent_of_conductivity": 1}, "structure": {"cell": {"a": 3.478}, "sites": [["Ni", "4a", 0, 0, 0]], "relaxed_in": "r²SCAN", "starting_structure": "a measured one from the Crystallography Open Database"}, "ground_state": {"method": "r²SCAN", "program": "dft", "energy_above_hull_meV_per_atom": 0, "magnetic_order": "ferromagnetic"}, "notes_on_the_results": {"notes": ["The conductivity would be 96% higher without four-phonon scattering, and 20% lower in the relaxation-time approximation. The rise without four-phonon scattering is more than those collisions' share suggests, partly since it rests on modes with little other scattering, which are sampled coarsely.", "Our own correction for the longest sound waves, which phono3py's mesh samples poorly, gives 2% of the conductivity.", "A separate calculation of its harmonic spectrum, by frozen waves, found no imaginary mode at its own wavevectors.", "The remaining notes are on the crystal's structure and ground state.", "Only estimates put some other structures of this formula higher, so one may still be lower. They rest partly on a stored DFT result in the DFT code's r²SCAN, and partly on a structure that a learned potential relaxed, and DFT didn't."]}, "run_times": {"this_property": ["Drawing of randomly displaced supercells: 1 s on 4 vCPUs (AMD EPYC).", "r²SCAN single point, 70 runs (spin-polarised): from 48 s (18 atoms, 80 k-points) to 26 min (30 atoms, 180 k-points) on 16 vCPUs, summing to 4.7 h.", "phono3py and FourPhonon, phonon Boltzmann transport with three-phonon scattering and randomly sampled four-phonon processes, after a fit of force constants to given forces (1 atom, 29,791 three-phonon q-points): 2.7 min on 16 vCPUs (AMD EPYC).", "Together these used 76 vCPU-hours."]}}